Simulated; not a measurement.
{"formula": "MgZn2O3", "space_group": "Immm", "property": "orbital make-up of the electronic states", "method": {"name": "r²SCAN, with Löwdin's projections of the states", "program": "our DFT code", "known_error": "In our tests on 61 crystals, our DFT code and VASP agreed within 0.05 eV on a centre and 1 point on a share nine times in ten, but another choice of orbitals often changes a share by 10 to 60% of itself, and typically moves a centre by 0.1 eV, or by 0.3 for an early metal's d and 0.7 for a metal's p."}, "notes": ["Our DFT code projects the states on free atoms' orbitals, made orthogonal by Löwdin's method, and our own script averages over energy, so counts and shares are approximate.", "A shell's centre is the mean energy of the middle 80% of its filled states, over all its element's atoms, and its marks are the means around their 10% and 90% points. Its count includes its share of the bonds, so a formally empty shell has one too.", "What a shell has below the lowest energy that is counted, as in the 2s bands of N, O and F, is left out, so its count can be short.", "In our tests against measurement (in arXiv:1505.05245 and arXiv:2007.11150), r²SCAN put the d states of Zn and Cd 1.6 to 3.2 eV too high.", "Energies are from the valence-band top, and states are counted down to −12 eV, or −17 for Zn 3d. A shell may have gaps between its marks, so its centre is a mean and needn't be a level. Weight in a distant band can pull a mark far out, and the centre too.", "The shares of the highest filled and the lowest empty state are means over any states that are degenerate with them. Those within 0.3 eV can differ, since a flatter band nearby can outweigh that state.", "The remaining notes are on the crystal's structure and ground state.", "The gap of an oxide of Zn, Cd, In or tetravalent Sn in r²SCAN is often half the real one."], "caution": "Some of these results are doubtful; see the notes after them.", "structure": {"cell": {"a": 3.007, "b": 4.246, "c": 9.005}, "sites": [["Mg", "2a", 0, 0, 0], ["Zn", "4i", 0, 0, 0.3324], ["O", "2d", 0.5, 0, 0.5], ["O", "4j", 0.5, 0, 0.1633]], "relaxed_in": "r²SCAN", "starting_structure": "a calculated one from the Alexandria database"}, "values": {"filled_shells": {"Zn 3d": {"electrons_per_atom": 9.9, "centre_eV": -4.77, "lower_mark_eV": -5.8, "upper_mark_eV": -2.7}, "O 2p": {"electrons_per_atom": 5.4, "centre_eV": -2.92, "lower_mark_eV": -5.9, "upper_mark_eV": -0.7}}, "shares_within_0.3_eV_of_the_valence_band_top_percent": {"O 2p": 78, "Zn 3d": 20, "the rest": 2}, "shares_within_0.3_eV_of_the_conduction_band_bottom_percent": {"O 2p": 7, "the rest": 93}, "shares_of_the_highest_filled_state_percent": {"O 2p": 78, "Zn 3d": 21, "the rest": 1}, "shares_of_the_lowest_empty_state_percent": {"O 2p": 3, "the rest": 97}}, "ground_state": {"method": "r²SCAN", "program": "our DFT code", "energy_above_hull_meV_per_atom": 65, "magnetic_order": "none"}, "notes_on_the_results": {"notes": ["The rest of the states lies in shells that aren't named, such as most elements' outer s, or in no orbital, as between the atoms. At the conduction-band bottom it is so large that the named shells are a poor description. Most metals' empty p shells aren't projected on, so their neighbours' counts and shares take in part of that weight.", "The remaining notes are on the crystal's structure and ground state.", "Another structure of this formula, one from Alexandria in space group Cc, lies 18 meV per atom below the crystal."]}, "run_times": {"this_property": ["Our DFT code, r²SCAN single point with density of states (6 atoms, 9×9×9 k-mesh, 19×19×19 k-mesh for the density of states): 17 s on 16 vCPUs (AMD EPYC)."]}}